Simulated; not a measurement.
{"formula": "Ba6Te5S", "space_group": "C2/m", "property": "band gap", "method": {"name": "HSE06, without phonons or spin–orbit coupling, but for the values that name the coupling", "program": "dft", "known_error": "In our tests on 150 semiconductors to which it gave 1 to 4 eV, HSE06 missed the measured gap by 0.3 eV on average, and was up to about 1 eV too narrow in ionic ones."}, "notes": ["The change that spin–orbit coupling makes to the gap is from HSE06 made self-consistent with it.", "In our tests on 16 gaps under 4 eV, HSE06 with the coupling was 0.2 eV narrower than measured on average, and it can be 1 eV narrower in an ionic crystal.", "Coordinates of k are in the reciprocal axes of the conventional cell."], "structure": {"cell": {"a": 8.474, "b": 14.668, "c": 8.464, "beta": 109.52}, "sites": [["Ba", "4i", 0.263, 0, 0.7421], ["Ba", "8j", 0.2398, 0.3408, 0.7417], ["Te", "2a", 0, 0, 0], ["Te", "4g", 0, 0.3294, 0], ["Te", "4h", 0, 0.1662, 0.5], ["S", "2d", 0, 0.5, 0.5]], "relaxed_in": "r²SCAN+rVV10", "starting_structure": "a calculated one from the Alexandria database"}, "values": {"band_gap_eV": 2.33, "gap_type": "indirect", "valence_top_at": "Γ", "conduction_bottom_at": "zone-boundary point k = (0, 1, 0)", "least_direct_gap_eV": 2.65, "least_direct_gap_at": "zone-boundary point k = (0, 1, 0)", "band_gap_with_spin_orbit_eV": 2.06, "least_direct_gap_with_spin_orbit_eV": 2.45}, "ground_state": {"method": "r²SCAN+rVV10", "program": "dft", "energy_above_hull_meV_per_atom": 23, "band_gap_eV": 1.92, "band_gap_with_spin_orbit_eV": 1.68, "magnetic_order": "none"}, "run_times": {"this_property": ["HSE06 single point with band energies (12 atoms, 3×3×3 k-mesh, bands at 6 k-points): 39 s on 16 vCPUs (AMD EPYC).", "HSE06 single point (12 atoms, 8 k-points): 12 s on 16 vCPUs (AMD EPYC).", "HSE06+SOC single point (12 atoms, 8 k-points): 66 s on 16 vCPUs (AMD EPYC).", "Together these used 31 vCPU-minutes."]}}